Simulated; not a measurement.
{"formula": "La2Cu2O5", "space_group": "C2/m", "property": "dielectric response", "method": {"name": "r²SCAN finite displacements for the vibrations and the Born charges, by forces and Berry phases, and HSE06 perturbation theory for the electronic permittivity, at 0 K, in its magnetic order and averaged over that order's domains", "program": "dft", "known_error": "In our tests of this method on magnetic insulators in which HSE06 gave a value, most of them with a U, the electronic permittivity was typically 5% from the measured one (12 crystals, whose mean errors reached 10%), and the static one typically 7% (15, many measured at room temperature, whose mean errors reached 21%)."}, "notes": ["Perturbation theory here doesn't take r²SCAN with spin, so the electronic permittivity is HSE06's, on the same structure.", "The indices and the reflectance, at normal incidence, hold well below the gap and above the vibrations, and the polarisability is by Clausius and Mossotti's relation. A single permittivity is a mean over directions, and the single index and the reflectance follow from the mean electronic permittivity. The principal indices are listed lowest first, and the birefringence is their spread.", "Tensors have x along a and y in the plane of a and b, and a Born tensor is that of the atom at its site's listed position, with a row for each direction of the field. An element's sites are numbered in the structure's order.", "The listed frequencies are harmonic, at Γ and transverse, with each degenerate set given once. Stability away from Γ wasn't calculated.", "The remaining notes are on the crystal's structure and ground state.", "r²SCAN can choose the wrong magnetic order, or give one to a crystal that really has none."], "caution": "Some of these results are doubtful; see the notes after them.", "values": {"static_permittivity": 16.1, "electronic_permittivity": 4.81, "ionic_permittivity": 11.3, "refractive_index": 2.19, "principal_refractive_indices": [1.965, 2.151, 2.436], "birefringence": 0.471, "reflectance_below_the_gap": 0.14, "electronic_polarisability_Å3_per_formula_unit": 16.9, "static_permittivity_tensor": [[13.8, 0, 0.8], [0, 19.3, 0], [0.8, 0, 15.2]], "electronic_permittivity_tensor": [[4.36, 0, -0.36], [0, 5.94, 0], [-0.36, 0, 4.13]], "born_charges_e": [{"site": "La", "mean": 4.2, "tensor": [[4.06, 0, 0.14], [0, 4.12, 0], [0.27, 0, 4.4]]}, {"site": "Cu", "mean": 1.73, "tensor": [[1.66, 0, -0.74], [0, 2.74, 0], [-0.88, 0, 0.8]]}, {"site": "O1", "mean": -1.98, "tensor": [[-1.77, 0, 0.19], [0, -2.19, 0], [0.27, 0, -2.0]]}, {"site": "O2", "mean": -2.57, "tensor": [[-3.24, 0, 0.22], [0, -2.5, 0], [0.27, 0, -1.97]]}, {"site": "O3", "mean": -2.37, "tensor": [[-1.6, 0, 0.29], [0, -3.27, 0], [0.21, 0, -2.23]]}], "infrared_active_frequencies_cm-1": [130, 159, 180, 200, 272, 282, 342, 366, 403, 448, 511, 612], "permittivity_that_each_adds": [1.63, 1.16, 1.46, 0.65, 1.81, 2.11, 0.52, 0.9, 0.12, 0.29, 0.47, 0.18], "other_optical_frequencies_cm-1": [86, 108, 145, 173, 175, 238, 284, 333, 362, 370, 434, 575], "highest_polar_longitudinal_frequency_cm-1": 689}, "structure": {"cell": {"a": 13.105, "b": 4.032, "c": 5.105, "beta": 110.34}, "sites": [["La", "4i", 0.3811, 0, 0.6791], ["Cu", "4i", 0.0955, 0, 0.7923], ["O", "2a", 0, 0, 0], ["O", "4i", 0.185, 0, 0.5765], ["O", "4i", 0.4123, 0, 0.2077]], "relaxed_in": "r²SCAN", "starting_structure": "a calculated one from the Alexandria database"}, "ground_state": {"method": "r²SCAN", "program": "dft", "energy_above_hull_meV_per_atom": 26, "magnetic_order": "antiferromagnetic"}, "notes_on_the_results": {"notes": ["Of the 11.3 that the ions add to the mean permittivity, 2.11 comes from the vibration at 282 cm⁻¹ (kinetic energy 77% O and 23% Cu), 1.81 from that at 272 cm⁻¹ (81% O and 16% Cu) and 1.63 from that at 130 cm⁻¹ (58% Cu and 37% La). The polar vibrations' mean frequency, weighted by what each adds and taken over inverse squares, is 205 cm⁻¹.", "The lowest optical vibration's kinetic energy is 66% La and 31% Cu, and the highest one's 88% O and 12% Cu.", "Where the gap without exact exchange is narrow or closed, as it is here, HSE06's electronic permittivity can be far off.", "Whether it has a gap depends on its magnetic state, since it is a metal in at least one other that was tried.", "The structure's symmetry forbids piezoelectricity.", "For comparison, the crystal was relaxed again and calculated wholly in PBEsol, with a U of 7 eV on Cu. Its volume there is 1.4% smaller. Its gap on the k-mesh is then 1.05 eV. That gives a mean electronic permittivity of 7.55 and a static one of 19.1, with the lowest vibration at 82 cm⁻¹. That relaxation, and any run in PBEsol with phonons or Berry phases, count in this record's times, but not in its values.", "The remaining notes are on the crystal's structure and ground state.", "Another structure of this formula, a measured one (COD 2005541) in space group Pbam, lies 10 meV per atom below the crystal.", "Without a U, the gap in r²SCAN of a compound with moments on an open d shell can be several times too narrow."]}, "run_times": {"this_property": ["r²SCAN finite-difference Γ-point phonons with their ground state (18 atoms, 100 k-points, spin-polarised): 7.4 min on 16 vCPUs (AMD EPYC).", "r²SCAN single point with Berry-phase polarisation, 28 runs (18 atoms, 240 k-points, spin-polarised): 35 to 96 s each on 16 vCPUs, summing to 31 min.", "HSE06 single point (18 atoms, 36 k-points, spin-polarised): 54 s on 16 vCPUs (AMD EPYC).", "HSE06 DFPT permittivity and Born charges with their ground state (18 atoms, 36 k-points, further k-points of its own for the field's response, spin-polarised): 5.1 min on 32 vCPUs (AMD EPYC).", "PBEsol+U single point, 4 runs (18 atoms, spin-polarised): from 9 s (24 k-points, light settings) to 24 s (48 k-points) on 4 vCPUs (AMD EPYC), summing to 68 s.", "PBEsol+U single point (18 atoms, 160 k-points, spin-polarised): 14 s on 16 vCPUs (AMD EPYC).", "PBEsol+U search for the lowest filling of the orbitals, 2 runs (18 atoms, spin-polarised, light settings): 8 s (18 k-points) and 12 s (12 k-points) on 4 vCPUs (AMD EPYC).", "PBEsol+U relaxation (18 atoms, 48 k-points, spin-polarised, 6 steps): 19 s on 16 vCPUs (AMD EPYC).", "PBEsol+U single point with band energies, 4 runs (18 atoms, 160 k-points, spin-polarised): from 20 s (bands at 15 k-points) to 49 s (bands at 155 k-points) on 16 vCPUs (AMD EPYC), summing to 2.0 min.", "PBEsol+U DFPT Γ-point phonons, permittivity and Born charges with their ground state (18 atoms, 100 k-points, further k-points of its own for the field's response, spin-polarised): 2.6 min on 16 vCPUs (AMD EPYC).", "Together these used 15 vCPU-hours."]}}